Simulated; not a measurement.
{"formula": "BaGaAsO", "space_group": "P6_3mc", "property": "second-order optical susceptibility", "method": {"name": "r²SCAN perturbation theory to third order, for the electrons at low frequency with the ions held", "program": "The DFT code, with our own scripts for the figures over directions", "known_error": "In our tests on CdTe, ZnGeP₂, GaAs and ZnO, whose gaps in r²SCAN are under 1.5 eV, the largest entries were 1.2, 1.2, 1.35 and 3.2 times those measured with infrared light (ZnO's by Zu et al., arXiv:2304.14532), and a smaller entry was far rougher."}, "notes": ["The response has local fields but no excitons, and keeps r²SCAN's own gap, which is about 1.3 eV on its k-mesh, though a mesh can miss the band edges.", "d is half of χ⁽²⁾, in Voigt's notation with x along a and z along c. Symmetry, and Kleinman's at low frequency, gives the entries that aren't listed, and all change sign in the inverted crystal.", "A powder's d is Kurtz and Perry's root mean square over orientations, which ignores phase matching. The largest d is a size, without its sign.", "Miller's ratio is the powder's d over the cube of the mean linear susceptibility.", "The remaining notes are on the crystal's structure and ground state.", "The gap in r²SCAN is typically 20 to 30% too narrow, by our tests."], "structure": {"cell": {"a": 4.153, "c": 12.34}, "sites": [["Ba", "2b", "1/3", "2/3", 0], ["Ga", "2a", 0, 0, 0.222], ["As", "2b", "1/3", "2/3", 0.2901], ["O", "2a", 0, 0, 0.0718]], "relaxed_in": "r²SCAN", "starting_structure": "a guess, made by putting other elements into another crystal's structure, and relaxing or resizing it with learned potentials"}, "values": {"powder_d_pm_per_V": 1.72, "largest_d_with_pump_and_harmonic_polarised_alike_pm_per_V": 2.05, "light_polarised_for_that_d": "at θ = 47° from z, at any φ", "d_pm_per_V": {"d31": -1.51, "d33": -1.26}, "refractive_indices_for_light_polarised": {"across c": 3.004, "along c": 2.233}, "miller_ratio_pm_per_V": 0.006}, "ground_state": {"method": "r²SCAN", "program": "dft", "energy_above_hull_meV_per_atom": 0, "magnetic_order": "none"}, "run_times": {"this_property": ["r²SCAN DFPT Raman tensors and χ⁽²⁾ with their ground state (8 atoms, 72 k-points, 1,536-point k-mesh for the density and further k-points of its own for the field's response): 10 min on 16 vCPUs (AMD EPYC)."]}}